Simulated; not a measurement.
{"step": "CNH* → NH* + C*", "face": "NiSi₂(111)", "about": "Part of a network of reactions for the thermal atomic layer deposition of NiSi2 on itself. The slab was cut from the crystal at rev-vdW-DF2's lattice (a = 5.437 Å), and is 10.9 Å thick, with its lowest 50% of atoms held and Si outermost. In rev-vdW-DF2 it had the lowest surface energy of 18 endings of 9 low-index faces that aren't polar, each in its smallest cell, at chemical potentials midway between those of the film's equilibria with its two neighbouring solids. In rev-vdW-DF2's tests of this slab with Cl, CO and an adatom, a finer k-mesh than the energies' moved an energy of adsorption by up to 0.02 eV (2.5%), a wider cell (where the site was the same) by 0.009 eV (1.1%), and more held layers by 0.01 eV (1.2%), where the percentages are of those energies' mean size.", "method": "Plane-wave PAW DFT in our DFT code. rev-vdW-DF2 made the structures and vibrations, from starts that learned potentials proposed, and r²SCAN+rVV10, optB88-vdW and RPBE are single points on those structures. optB88-vdW is close kin to rev-vdW-DF2, so their agreement shows little, and RPBE has no dispersion, so it binds large fragments too weakly. A star marks what is adsorbed. Each fragment is alone in its cell on a clean face, where a film that grows is crowded and rough. Energies are electronic, with no zero-point energy unless they say so. The slab is Ni36Si72, with its lowest 54 atoms held, in a cell of 1.15 nm² by 27.5 Å, with a dipole correction. Its k-mesh is 2×2 shifted for structures and 3×3 shifted for energies, which are extrapolated from a Gaussian smearing of 0.2 eV. Each energy had a search for lower electronic states. rev-vdW-DF2's also tested for a magnet, and the other methods have spin only where it found one. Wavenumbers are with the slab held still, so by the reduced mass the stretch of a bond to one of its atoms is too low, by up to about half where that atom is much the lighter. Reactants and products are each at their lowest found, and apart, from runs that aren't among those timed here. Atoms count as bonded within 1.22 times the sum of their covalent radii plus 0.1 Å, and hollows of different stacking aren't told apart.", "search": "The learned potential PET-MAD began 18 scans and 40 guesses with the bonds half made, and refined the lowest, which it also tried at 24 other places. Another learned potential climbed from 32 copies of the lowest tops. DFT tried 1 of the lowest paths, and a lower one may exist. Moves between sites and conformers are taken to be faster than the step. One calculator jumped between all these structures, which is the likely cause of any warning on its trajectory's energy.", "known_errors": ["Against 15 barriers of small molecules on Ru, Rh, Ir and NiAl, derived from measurements (three are those of functionals that match molecular beams, one of them RPBE), the mean absolute error was 0.41 eV (46% of the mean size) in rev-vdW-DF2, 0.50 (55%) in r²SCAN+rVV10, 0.35 (39%) in optB88-vdW and 0.16 (18%) in RPBE. On average rev-vdW-DF2 put the 7 from the gas 0.56 eV (77%) too low, the 5 splittings on the surface 0.29 eV (31%) too low and the 3 recombinations 0.28 eV (22%) too high. In rev-vdW-DF2, 29 differences between them of over 0.2 eV (0.87 on average) were 58% off, and 86% had the right sign. So rev-vdW-DF2 missed our pass mark (0.2 eV and 25%, with differences under 50% off and 85% right in sign). RPBE met it. Trends between faces are barely tested. No measured case had a halogen, a precursor or a large ligand, or was on Mo or a silicide.", "A random 162 steps were searched again on PET-MAD alone, about three times as hard and from another seed. In rev-vdW-DF2 its top was over 0.1 eV lower (about 14% of a typical barrier) in 24, and that much higher in 11. Only 10 of the lower ones were converged saddles that lead to the products, and those were at most 0.5 eV lower.", "As a test of the program alone, VASP made r²SCAN+rVV10 single points on the same structures for 1099 steps of smaller fragments without spin. Its barriers differed from our DFT code's by a mean 0.004 eV (0.6% of their mean size), and by at most 0.03."], "outcome": "The top is a saddle that was converged on DFT's forces, with a negative curvature along its mode. DFT relaxations from its two sides gave the structures before and after it. Those could stop at 0.05 eV/Å, so either may be a shelf and no true minimum.", "top_above_the_reactants_eV": {"rev-vdW-DF2": 1.72, "r²SCAN+rVV10": 1.88, "optB88-vdW": 1.59, "RPBE": 1.72, "range": "0.29 eV, 17% of their mean size (0.29 eV without RPBE)"}, "reaction_energy_eV": {"rev-vdW-DF2": 0.96, "r²SCAN+rVV10": 1.31, "optB88-vdW": 0.8, "RPBE": 0.92, "range": "0.51 eV, 51% of their mean size (0.51 eV without RPBE)", "signs": "agree"}, "rates": {"about": "By transition-state theory, at kT/h over the highest in free energy of the top and the two sides, with no tunnelling, diffusion or count of equivalent paths. Where two fragments meet, a constant is per site, and is to be multiplied by both coverages. The adsorbate's atoms vibrate harmonically on a rigid slab, with imaginary modes and those under 50 cm⁻¹ raised to that, which understates the entropy of what is loosely bound.", "°C": [200, 300, 400], "forward": {"rev-vdW-DF2_zero_point_change_to_the_top_eV": -0.04, "rev-vdW-DF2_prefactor_over_the_top_at_300_°C_per_s": "5.3e+12", "log10_rate_constant_per_s": {"rev-vdW-DF2": [-5.2, -2.0, 0.2], "r²SCAN+rVV10": [-6.9, -3.4, -1.0], "optB88-vdW": [-3.8, -0.9, 1.1], "RPBE": [-5.2, -2.1, 0.1], "range": [3.1, 2.5, 2.1], "range_without_RPBE": [3.1, 2.5, 2.1]}}, "backward": {"rev-vdW-DF2_zero_point_change_to_the_top_eV": -0.01, "rev-vdW-DF2_prefactor_over_the_top_at_300_°C_per_s": "7.9e+12", "log10_rate_constant_per_s": {"rev-vdW-DF2": [4.9, 6.4, 7.4], "r²SCAN+rVV10": [6.9, 8.0, 8.8], "optB88-vdW": [4.6, 6.1, 7.1], "RPBE": [4.5, 6.0, 7.0], "range": [2.4, 2.0, 1.8], "range_without_RPBE": [2.3, 1.9, 1.7]}}}, "in_rev-vdW-DF2": {"apart": {"CNH*": "C to 1 Ni and 2 Si; N to 1 Si", "C*": "C to 1 Ni and 3 Si", "NH*": "N to 1 Ni and 2 Si"}, "along_the_path": {"before": {"eV_against_the_top_on_the_structures_mesh": -1.74, "parting_C1–N2_Å": 1.42, "bonded": "C to 1 Ni and 2 Si; N to 1 Si"}, "top": {"eV_against_the_top_on_the_structures_mesh": 0.0, "parting_C1–N2_Å": 2.11, "bonded": "C to 1 Ni and 2 Si; N to 2 Si"}, "after": {"eV_against_the_top_on_the_structures_mesh": -0.89, "parting_C1–N2_Å": 2.86, "bonded": "C to 1 Ni and 3 Si; N to 2 Si"}}, "at_the_top": {"bonds_to_the_slab_Å": {"C1–Si(s)": [1.83, 1.87], "C1–Ni(s)": [1.97], "N2–Si(s)": [1.79, 1.88]}, "own_bonds_Å": {"N2–H3": 1.03}, "bader_charge_e": -2.68, "bader_charges_e": {"C1": -1.47, "N2": -1.6, "H3": 0.38}, "work_function_eV": {"clean": 4.74, "with_it": 4.49}, "d_band_centre_of_the_bonded_atoms_when_clean_eV": -2.67, "largest_move_of_a_slab_atom_Å": 1.36, "wavenumbers_cm-1": "301i 223 428 475 569 584 773 997 3371", "structure_Å": "C1 0.00 0.00 0.91; N2 2.01 -0.31 1.47; H3 2.32 -0.51 2.43; Ni(s) 0.63 -0.09 -0.96; Si(s) -1.24 -1.17 0.13; Si(s) 1.26 1.33 0.94; Si(s) 2.54 -1.17 0.00"}}, "notes_on_the_results": {"doubts": ["The top moves an atom of the slab by 1.36 Å, so it doesn't simply lie on the face as that was cut.", "The minimum just after the top lies 0.21 eV below the products apart, so the way back from there is that much higher."]}, "run_times": ["a search for a fragment's poses with the learned potential PET-MAD (111 atoms): 193 s on 16 vCPUs (AMD EPYC).", "a search for a step's saddles with the learned potential PET-MAD (111 atoms): 690 s on 16 vCPUs (AMD EPYC).", "rev-vdW-DF2 search for a saddle and its ends in our DFT code, with the learned potential PET-MAD choosing the steps (111 atoms): 458 s on 16 vCPUs (AMD EPYC).", "rev-vdW-DF2 relaxation of a slab in our DFT code (108 atoms): 33 s on 16 vCPUs (AMD EPYC).", "rev-vdW-DF2 single point on a slab in our DFT code, with a search for lower electronic states, 3 runs (108 to 111 atoms): 26 to 337 s each on 16 vCPUs (AMD EPYC).", "r²SCAN+rVV10 single point on a slab in our DFT code, with a search for lower electronic states, 2 runs (108 to 111 atoms): 128 to 142 s each on 16 vCPUs (AMD EPYC).", "optB88-vdW single point on a slab in our DFT code, with a search for lower electronic states, 2 runs (108 to 111 atoms): 47 to 55 s each on 16 vCPUs (AMD EPYC).", "RPBE single point on a slab in our DFT code, with a search for lower electronic states, 2 runs (108 to 111 atoms): 45 to 176 s each on 16 vCPUs (AMD EPYC, Intel Xeon).", "searches for saddles and their ends with a learned potential, and not DFT (111 atoms): 19 s on one shared H100.", "rev-vdW-DF2 force constants of an adsorbate by finite differences in our DFT code (111 atoms): 366 s on 16 vCPUs (Intel Xeon)."]}